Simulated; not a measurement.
{"formula": "Rb2CO3", "space_group": "P2_1/c", "property": "relaxed structure and ground state", "method": {"name": "optB88-vdW", "program": "VASP 6.6.1", "in_general": "The crystal is relaxed with density functional theory in VASP, a plane-wave PAW code, using optB88-vdW, a nonlocal van der Waals functional, with spin. DFT starts from a learned potential's guess (PET-MAD or PET-OMat) where that lies near the starting structure, and from the starting structure too where the guess goes far. A few collinear magnetic orders are tried wherever a moment survives, and the relaxation keeps the starting symmetry unless such an order lowers it. All this is at 0 K, for perfectly ordered crystals, without zero-point energy, spin–orbit coupling or a Hubbard U. VASP gives the energies, forces and stresses, and our own optimiser moves the atoms and the cell, with the stress corrected for the finite cutoff."}, "values": {"volume_Å3_per_atom": 17.59, "density_g_per_cm3": 3.63, "formation_energy_eV_per_atom": -1.925, "band_gap_eV": 3.73, "least_direct_gap_eV": 3.73, "magnetic_order": "none"}, "structure": {"cell": {"a": 5.887, "b": 10.176, "c": 7.139, "beta": 99.28}, "sites": [["Rb", "4e", 0.2348, 0.2338, 0.4693], ["Rb", "4e", 0.2595, 0.5819, 0.2933], ["C", "4e", 0.2547, 0.5825, 0.7486], ["O", "4e", 0.097, 0.6338, 0.8345], ["O", "4e", 0.2352, 0.0384, 0.1874], ["O", "4e", 0.4324, 0.6518, 0.7204]], "relaxed_in": "optB88-vdW", "starting_structure": "a measured one from the Crystallography Open Database", "before_relaxation": {"space_group": "P2_1/c", "cell": {"a": 5.875, "b": 10.129, "c": 7.307, "beta": 97.29}, "sites": [["Rb", "4e", 0.2386, 0.2344, 0.4765], ["Rb", "4e", 0.2568, 0.5824, 0.2965], ["C", "4e", 0.2623, 0.5824, 0.7557], ["O", "4e", 0.1015, 0.6343, 0.8344], ["O", "4e", 0.2449, 0.0373, 0.1994], ["O", "4e", 0.4406, 0.6501, 0.7333]]}}, "measured": ["Measured at an unlisted temperature: a = 5.875 Å, b = 10.129 Å, c = 7.307 Å and β = 97.29° (Chemistry - A European Journal 11, 1119, 2005; COD 1536449). The relaxed volume is 2.1% smaller. In the measured cell, the relaxed fractional coordinates put every atom within 0.11 Å of its measured place."], "notes_on_the_results": {"notes": ["Relaxed Rb₂CO₃: space group P2_1/c, 24 atoms in the primitive cell, 17.59 Å³ per atom, 3.63 g/cm³", "Neighbours: Rb1 has 6 O at 2.77 to 2.99 Å [RbO₆ octahedron, angles 82 to 106°]. Rb2 has 9 O at 2.97 to 3.30 Å. C has 3 O at 1.30 Å. O1 has 1 C at 1.30 Å and 5 Rb at 2.77 to 3.30 Å. O2 has 1 C at 1.30 Å and 5 Rb at 2.79 to 3.09 Å. O3 has 1 C at 1.30 Å and 5 Rb at 2.81 to 3.14 Å. The shortest Rb–C distance is 3.26 Å and Rb–Rb 3.55 Å.", "DFT ends in this structure both from the starting structure and from a learned potential's guess.", "Formation energy: −1.925 eV per atom, from bcc Rb (space group Im-3m), graphite (space group P6_3/mmc) and O₂ molecules.", "Magnetism: no moments survive from a start with parallel spins.", "Band gap (optB88-vdW): 3.73 eV, direct, at Γ. The valence bands are as high at the zone-boundary point k = (0, 0, 0.5), to within 0.01 eV. Here k is in the reciprocal axes of the conventional cell."]}, "run_times": {"this_calculation": ["VASP, optB88-vdW single point, 3 runs (24 atoms): from 2.1 min to 11 min (both of those: 12 k-points, spin-polarised, light settings) on 32 vCPUs, summing to 17 min.", "The learned potential PET-OMat, finite-difference Hessian to precondition DFT's relaxation, 3 runs (24 atoms): 9 to 10 s each on 4 vCPUs (Intel Xeon), summing to 29 s.", "VASP, optB88-vdW relaxation, 3 runs (24 atoms): from 3.6 min (12 k-points, 3 steps) to 14 min (12 k-points, 7 steps) on 32 vCPUs, summing to 30 min.", "VASP, optB88-vdW single point with band energies (24 atoms, 24 k-points, bands at 102 k-points): 5.1 min on 32 vCPUs (AMD EPYC).", "Together these used 28 vCPU-hours."]}}